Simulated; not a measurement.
{"formula": "C15H11Br2N3Zn", "space_group": "C2/c", "property": "electric field gradients and quadrupole couplings", "method": {"name": "r²SCAN+rVV10", "program": "dft", "known_error": "In our tests on 74 crystals, 83 quadrupole couplings of various elements lay typically 10% from the measured ones, and within 25% four times in five, though small ones can be far off."}, "notes": ["The gradients are for atoms at rest. Vzz is the tensor's principal value of largest size. A coupling is the size of eQVzz/h, for the isotope's tabulated quadrupole moment Q (Stone, IAEA, INDC(NDS)-0833, 2021). A site's number counts its element's sites in the structure's order.", "Our tests had no ²H, and no ¹⁴N in a molecule. Where water or a CH₃, NH₃ or NH₄ group turns, a measured coupling is an average, and can be far smaller.", "The remaining notes are on the crystal's structure and ground state.", "In a crystal of molecules, the gap in r²SCAN+rVV10 was typically 35 to 45% narrower than by G₀W₀ in our tests."], "caution": "Some of these results are doubtful; see the notes after them.", "structure": {"cell": {"a": 16.802, "b": 9.272, "c": 11.391, "beta": 127.37}, "sites": [["Zn", "4e", 0, 0.2416, 0.25], ["C", "4e", 0, 0.7212, 0.25], ["C", "8f", 0.0495, 0.0539, 0.7101], ["C", "8f", 0.0499, 0.2041, 0.7065], ["C", "8f", 0.1017, 0.0405, 0.1721], ["C", "8f", 0.1349, 0.2763, 0.1497], ["C", "8f", 0.158, 0.0117, 0.629], ["C", "8f", 0.1934, 0.2327, 0.1077], ["C", "8f", 0.2054, 0.0863, 0.0979], ["N", "4e", 0, 0.0165, 0.25], ["N", "8f", 0.0909, 0.1826, 0.1819], ["H", "4e", 0, 0.6044, 0.25], ["H", "8f", 0.0869, 0.2619, 0.6693], ["H", "8f", 0.1218, 0.3897, 0.1561], ["H", "8f", 0.164, 0.1264, 0.6174], ["H", "8f", 0.2272, 0.3137, 0.0822], ["H", "8f", 0.2508, 0.0464, 0.0665], ["Br", "8f", 0.1234, 0.3822, 0.4665]], "relaxed_in": "r²SCAN+rVV10", "starting_structure": "a measured one from the Crystallography Open Database"}, "values": {"sites": {"Zn": {"Vzz_1e21_V_per_m2": 3.27, "asymmetry": 0.26, "isotope": "67Zn", "quadrupole_coupling_size_MHz": 9.66, "highest_NQR_line_MHz": 2.86}, "C1": {"Vzz_1e21_V_per_m2": 4.31, "asymmetry": 0.15}, "C2": {"Vzz_1e21_V_per_m2": 2.61, "asymmetry": 0.76}, "C3": {"Vzz_1e21_V_per_m2": 3.04, "asymmetry": 0.18}, "C4": {"Vzz_1e21_V_per_m2": 2.31, "asymmetry": 0.81}, "C5": {"Vzz_1e21_V_per_m2": 3.29, "asymmetry": 0.73}, "C6": {"Vzz_1e21_V_per_m2": 3.19, "asymmetry": 0.17}, "C7": {"Vzz_1e21_V_per_m2": 3.06, "asymmetry": 0.09}, "C8": {"Vzz_1e21_V_per_m2": 3.94, "asymmetry": 0.03}, "N1": {"Vzz_1e21_V_per_m2": -7.05, "asymmetry": 0.02, "isotope": "14N", "quadrupole_coupling_size_MHz": 3.49, "highest_NQR_line_MHz": 2.63}, "N2": {"Vzz_1e21_V_per_m2": -7.41, "asymmetry": 0.15, "isotope": "14N", "quadrupole_coupling_size_MHz": 3.66, "highest_NQR_line_MHz": 2.88}, "H1": {"Vzz_1e21_V_per_m2": 2.75, "asymmetry": 0.06, "isotope": "2H", "quadrupole_coupling_size_MHz": 0.19, "highest_NQR_line_MHz": 0.145}, "H2": {"Vzz_1e21_V_per_m2": 2.76, "asymmetry": 0.07, "isotope": "2H", "quadrupole_coupling_size_MHz": 0.191, "highest_NQR_line_MHz": 0.147}, "H3": {"Vzz_1e21_V_per_m2": 2.76, "asymmetry": 0.07, "isotope": "2H", "quadrupole_coupling_size_MHz": 0.191, "highest_NQR_line_MHz": 0.147}, "H4": {"Vzz_1e21_V_per_m2": 2.74, "asymmetry": 0.07, "isotope": "2H", "quadrupole_coupling_size_MHz": 0.189, "highest_NQR_line_MHz": 0.145}, "H5": {"Vzz_1e21_V_per_m2": 2.89, "asymmetry": 0.05, "isotope": "2H", "quadrupole_coupling_size_MHz": 0.2, "highest_NQR_line_MHz": 0.152}, "H6": {"Vzz_1e21_V_per_m2": 2.71, "asymmetry": 0.04, "isotope": "2H", "quadrupole_coupling_size_MHz": 0.188, "highest_NQR_line_MHz": 0.143}, "Br": {"Vzz_1e21_V_per_m2": 21.6, "asymmetry": 0.17, "Vzz_axis": "towards a neighbouring Zn", "isotope": "79Br", "quadrupole_coupling_size_MHz": 161, "highest_NQR_line_MHz": 80.9}}}, "ground_state": {"method": "r²SCAN+rVV10", "program": "dft", "energy_above_hull_meV_per_atom": 194, "magnetic_order": "none"}, "notes_on_the_results": {"notes": ["By Löwdin's projections, Br's p orbital along the axis of Vzz holds 1.80 electrons, and the two across it 1.95 each on average. These counts move charge from anions to cations, so they compare only between sites with like neighbours, and to about 0.03 electron. In our tests an imbalance of under 0.2 electron followed the gradient poorly.", "Where the asymmetry is near 1, Vzz's sign and axis say little.", "The remaining notes are on the crystal's structure and ground state.", "Its volume ends 5% smaller than in the measured structure from which it began. The calculation leaves out thermal and zero-point expansion."]}, "run_times": {"this_property": ["r²SCAN+rVV10 single point with electric field gradients (64 atoms, 60 k-points): 36 s on 16 vCPUs (Intel Xeon).", "r²SCAN+rVV10 single point (64 atoms, 60 k-points): 26 s on 16 vCPUs (AMD EPYC).", "Together these used 17 vCPU-minutes."]}}